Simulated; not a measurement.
{"formula": "HfZr3Nb", "space_group": "P-1", "property": "orbital make-up of the electronic states", "method": {"name": "r²SCAN, with Löwdin's projections of the states", "program": "our DFT code", "known_error": "In our tests on 61 crystals, our DFT code and VASP agreed within 0.05 eV on a centre and 1 point on a share nine times in ten, but another choice of orbitals often changes a share by 10 to 60% of itself, and typically moves a centre by 0.1 eV, or by 0.3 for an early metal's d and 0.7 for a metal's p."}, "notes": ["Our DFT code projects the states on free atoms' orbitals, made orthogonal by Löwdin's method, and our own script averages over energy, so counts and shares are approximate.", "A shell's centre is the mean energy of the middle 80% of its filled states, over all its element's atoms, and its marks are the means around their 10% and 90% points. Its count includes its share of the bonds, so a formally empty shell has one too.", "Energies are from the Fermi level, and states are counted down to −17 eV. A shell may have gaps between its marks, so its centre is a mean and needn't be a level. Weight in a distant band can pull a mark far out, and the centre too.", "Densities of states are of both spins, and are converged to about 5%, except beside narrow peaks and in dips. Those at the Fermi level are averaged over about 0.1 eV, so beside a steep edge they take in its tail.", "The rest of the states lies in shells that aren't named, such as most elements' outer s, or in no orbital, as between the atoms. Most metals' empty p shells aren't projected on, so their neighbours' counts and shares take in part of that weight.", "These states are calculated without spin–orbit coupling, which would split Hf 5d."], "values": {"filled_shells": {"Hf 5d": {"electrons_per_atom": 3.0, "centre_eV": -1.49, "lower_mark_eV": -2.9, "upper_mark_eV": -0.3}, "Zr 4d": {"electrons_per_atom": 3.1, "centre_eV": -1.48, "lower_mark_eV": -2.9, "upper_mark_eV": -0.3}, "Nb 4d": {"electrons_per_atom": 4.3, "centre_eV": -1.54, "lower_mark_eV": -2.9, "upper_mark_eV": -0.4}}, "states_at_the_fermi_level_per_eV_per_atom": 1.17, "mean_states_per_eV_per_atom_in_ranges_from_the_fermi_level": {"−1.5 to 0 eV": 1.31, "−0.3 to 0 eV": 1.14, "0 to 0.3 eV": 1.22, "0 to 1.5 eV": 1.16}, "shares_at_the_fermi_level_percent": {"Zr 4d": 52, "Nb 4d": 20, "Hf 5d": 16, "the rest": 12}, "states_at_the_fermi_level_per_eV_per_atom_of_its_element": {"Hf 5d": 0.94, "Zr 4d": 1.01, "Nb 4d": 1.17}}, "structure": {"cell": {"a": 3.118, "b": 7.701, "c": 9.91, "alpha": 108.95, "beta": 90.67, "gamma": 101.23}, "sites": [["Hf", "2i", 0.0855, 0.1146, 0.1562], ["Zr", "2i", 0.2261, 0.4925, 0.7485], ["Zr", "2i", 0.3558, 0.7168, 0.0653], ["Zr", "2i", 0.3607, 0.7115, 0.5464], ["Nb", "2i", 0.1805, 0.0888, 0.6346]], "relaxed_in": "r²SCAN", "starting_structure": "a calculated one from the Alexandria database"}, "ground_state": {"method": "r²SCAN", "program": "our DFT code", "energy_above_hull_meV_per_atom": 99, "magnetic_order": "none"}, "repeats": [{"of": "the analysis of the shells", "report": ["Our own script projected VASP's r²SCAN states of our DFT code's structure on free atoms' orbitals, made orthogonal by Löwdin's method, so counts and shares are approximate.", "Filled states per atom, of the shells that this analysis covers, with their centre, and in brackets their mean energies around the 10% and the 90% mark: Hf 5d, 3.0 electrons at −1.48 eV (−2.93 to −0.33); Zr 4d, 3.1 electrons at −1.48 eV (−2.89 to −0.32); Nb 4d, 4.3 electrons at −1.54 eV (−2.88 to −0.35).", "Energies are from the Fermi level, and states are counted down to −17 eV. A shell may have gaps between its marks, and a little weight in a distant band can pull either one far out."]}, {"of": "the analysis of the Fermi level", "report": ["Our own script projected VASP's r²SCAN states of our DFT code's structure on free atoms' orbitals, made orthogonal by Löwdin's method, so counts and shares are approximate.", "States at the Fermi level, per eV and per atom of each element: Hf 5d 0.933, Zr 4d 1.003 and Nb 4d 1.158. So the states there are 16% Hf 5d, 52% Zr 4d, 20% Nb 4d and 12% in other orbitals.", "All the states, of both spins, per eV and atom: 1.161 at the Fermi level. Below it they average 1.138 over 0.3 eV and 1.305 over 1.5 eV, and above it 1.223 and 1.159.", "Within 1.5 eV of the Fermi level, and averaged over about 0.1 eV, that density is highest (1.48) at −1.10 eV. It is lowest (1.03) at +1.00 eV."]}], "notes_on_the_results": {"notes": ["Within 1.5 eV of the Fermi level the density of states, per eV and atom and averaged over about 0.1 eV, is highest (1.48) at −1.10 eV. Within 1.5 eV of the Fermi level it is lowest (1.03) at the lower end of that range."]}, "run_times": {"this_property": ["Our DFT code, r²SCAN single point with density of states (10 atoms, 240 k-points, 1,323-point k-mesh for the density of states): 64 s on 16 vCPUs (AMD EPYC)."]}}